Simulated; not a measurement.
{"formula": "CsK2Au3As2", "space_group": "R-3m", "property": "spin–orbit splittings at the band edges", "method": {"name": "r²SCAN with spin–orbit coupling", "program": "dft", "known_error": "In our tests on 11 semiconductors with no atom heavier than tellurium, r²SCAN's split-off energies were typically 5% under the measured ones (in Carrier and Wei, arXiv:cond-mat/0403409), while its gaps are usually too narrow, and its spin splittings have had only one test against measurement (Sakano et al., arXiv:1205.3005)."}, "notes": ["The bands, and so the gap, were made self-consistent with spin–orbit coupling, with no atom moved.", "The crystal has an inversion, which with time reversal keeps every level twofold, so no band's spins are split.", "Coordinates of k are in the reciprocal axes of the conventional cell.", "The remaining notes are on the crystal's structure and ground state.", "The gap in r²SCAN+rVV10 is typically 20 to 30% too narrow, by our tests.", "With spin–orbit coupling a gap in r²SCAN+rVV10 is usually too narrow, so it needn't be nearer the real one than the gap without."], "values": {"r²SCAN_gap_without_the_coupling_eV": 1.18, "r²SCAN_gap_with_the_coupling_eV": 0.91, "valence_top_at": "zone-boundary point k = (0, 0, 1.5)", "conduction_bottom_at": "zone-boundary point k = (0, 0, 1.5)", "valence_spin_splitting_meV": 0, "valence_spin_splitting_coefficient_α_eV_Å": 0, "conduction_spin_splitting_meV": 0, "conduction_spin_splitting_coefficient_α_eV_Å": 0}, "structure": {"cell": {"a": 6.143, "c": 20.599}, "sites": [["Cs", "3a", 0, 0, 0], ["K", "6c", 0, 0, 0.4154], ["Au", "9d", 0.5, 0, 0.5], ["As", "6c", 0, 0, 0.2528]], "relaxed_in": "r²SCAN+rVV10", "starting_structure": "a calculated one, made by putting other elements into a structure from the Materials Project or the Crystallography Open Database and relaxing it with the learned potential PET-OMat"}, "ground_state": {"method": "r²SCAN+rVV10", "program": "dft", "energy_above_hull_meV_per_atom": 0, "magnetic_order": "none"}, "notes_on_the_results": {"notes": ["Without the coupling, neither edge is a threefold level that lies clear of the other bands, so no split-off energy is given."]}, "run_times": {"this_property": ["r²SCAN single point, 2 runs (8 atoms): 7 s (50 k-points) and 12 s (196 k-points) on 4 vCPUs (AMD EPYC).", "r²SCAN single point with band energies, 2 runs (8 atoms, 50 k-points): 9 s (bands at 12 k-points) and 15 s (bands at 48 k-points) on 4 vCPUs.", "r²SCAN+SOC single point with band energies (8 atoms, 50 k-points, with a search for the band edges over many further k-points): 8 s on 16 vCPUs (AMD EPYC).", "Together these used 5.0 vCPU-minutes."]}}